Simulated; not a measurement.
{"formula": "Cu3Ag", "space_group": "Pmmm", "property": "relaxed structure and formation energy", "method": {"name": "r²SCAN", "program": "dft", "known_error": "On alloys and other crystals with few anions or none in our tests, it missed measured formation enthalpies by 0.05 eV per atom and volumes by 1.5% on average. Its competing phases and elements may have used any of our builds. Put on one zero, their energies agreed within 0.13 meV per atom in nine of ten, but about one magnetic run in fifty ended in another state."}, "notes": ["A learned potential took the relaxation's first steps, and DFT finished it. No distortion of lower symmetry was looked for, except any that an order of spins or orbitals brings, so the crystal may be unstable against one.", "The hull is built from a list of measured and predicted phases of these elements, in the same method. Most of those were relaxed by a learned potential and then loosely by DFT, which in a few left the potential's cell as it was.", "In our tests the cohesive energies of 22 transition metals missed by 0.4 eV per atom on average, and a compound carries its elements' errors in proportion.", "The states at the Fermi level are averaged over about 0.1 eV.", "A label such as Cu1 counts that element's sites, in the structure's order.", "The formation energy is relative to fcc Cu and fcc Ag."], "values": {"formation_energy_eV_per_atom": 0.086, "energy_above_hull_meV_per_atom": 86, "cohesive_energy_eV_per_atom": 3.55, "band_gap_eV": 0.0, "states_at_fermi_level_per_eV_per_atom": 0.27, "unenhanced_sommerfeld_coefficient_mJ_per_K2_per_mol_of_atoms": 0.64, "density_g_per_cm3": 9.56, "volume_Å3_per_atom": 12.96, "magnetic_order": "none", "dimensions_of_bonding": 3, "is_polar": false, "nearest_neighbours_Å": {"Cu–Cu": 2.51, "Cu–Ag": 2.66}, "neighbours": {"Cu1": "12 Cu (2 at 2.51, 8 at 2.53 and 2 at 2.73 Å) [cuboctahedron]", "Cu2": "8 Ag at 2.66 Å and 4 Cu (2 at 2.73 and 2 at 3.07 Å)", "Cu3": "8 Cu (5 at 2.51, 2 at 2.73 and 1 at 3.07 Å) and 4 Ag at 2.68 Å", "Cu4": "11 Cu at 2.51 to 2.73 Å and 1 Ag at 2.79 Å [cuboctahedron]", "Ag": "9 Cu (4 at 2.66, 4 at 2.68 and 1 at 2.79 Å) and 3 Ag (2 at 2.73 and 1 at 3.04 Å)"}, "lowest_mixture_of_other_formulas": [{"formula": "Cu", "share_of_atoms": 0.75}, {"formula": "Ag", "share_of_atoms": 0.25}], "energy_above_that_mixture_meV_per_atom": 86}, "structure": {"cell": {"a": 2.727, "b": 3.41, "c": 11.148}, "sites": [["Cu", "1a", 0, 0, 0], ["Cu", "1c", 0, 0, 0.5], ["Cu", "2q", 0, 0, 0.225], ["Cu", "2t", 0.5, 0.5, 0.1138], ["Ag", "2t", 0.5, 0.5, 0.3637]], "relaxed_in": "r²SCAN", "before_relaxation": {"source": "a calculated one from the Open Quantum Materials Database", "space_group": "Pmmm", "cell": {"a": 2.716, "b": 3.565, "c": 10.993}, "sites": [["Cu", "1a", 0, 0, 0], ["Cu", "1c", 0, 0, 0.5], ["Cu", "2q", 0, 0, 0.2275], ["Cu", "2t", 0.5, 0.5, 0.1148], ["Ag", "2t", 0.5, 0.5, 0.3648]]}}, "notes_on_the_results": {"notes": ["Another structure of this formula, one from OQMD in space group P4/nmm, lies 28 meV per atom below the crystal. That structure has a formation energy of 0.058 eV per atom and 12.9 Å³ per atom, and is listed with 8 atoms in its primitive cell. On its own mesh of k-points, that structure's gap is zero in r²SCAN.", "No lower state came from starting with parallel spins."]}, "run_times": {"relaxation_and_ground_state": ["The learned potential PET-MAD, first guess at the structure, which DFT may not use (8 atoms): 14 s on 4 vCPUs (AMD EPYC).", "r²SCAN single point, 5 runs (8 atoms): from 12 s (100 k-points, spin-polarised) to 23 s (780 k-points) on 4 vCPUs (AMD EPYC), summing to 82 s.", "r²SCAN relaxation, 2 runs (8 atoms): 11 s (378 k-points, 6 steps) and 23 s (780 k-points, 9 steps) on 16 vCPUs (AMD EPYC).", "r²SCAN single point with band energies (8 atoms, 420 k-points, bands at 360 k-points): 14 s on 16 vCPUs (AMD EPYC).", "Together these used 19 vCPU-minutes."]}}